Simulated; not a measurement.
{"property": "capture of carriers at a defect's level", "host": "4H-SiC", "formula": "SiC", "space_group": "P6_3mc", "defect": "C on a site of Si next to an interstitial O", "symbol": "C_Si–O_i", "level": "(+3/+2)", "lies_on": "the quasi-cubic site of Si", "method": "Every value is calculated by DFT, and not measured, in our plane-wave PAW DFT code. Each is under its method's name: the screened hybrid HSE06; DD-r²SCAN, which is r²SCAN with a share of 1/ε∞ = 0.151 of unscreened exact exchange; the middle-range hybrid HISS; or plain r²SCAN, whose gap is too narrow. The cell has 160 sites, on r²SCAN's lattice, with a shifted 2×2×2 k-mesh and smooth cutoffs centred on 510 eV (HSE06 and HISS) and 540 eV (DD-r²SCAN and r²SCAN). Each charge's start came from a search of many sites, shapes and spins in r²SCAN and HSE06, on an earlier build. HSE06 relaxed those starts. To find two states that a downhill path joins, one charge's structure is then given the other charge and relaxed. Each method relaxed both states at those spins, and followed each along the line through the minima, with closed shells kept unpolarised. Lower electronic states were searched for at both minima's structures, and not at the other points. The points take a looser SCF tolerance than the default, which moved a test's energy by under 0.2 meV. Where the carrier leaves its orbital on the defect, the difference of the two curves is extended as a straight line. Levels have Kumagai and Oba's correction (Phys. Rev. B 89, 195205), and count from that method's own band edges. The ions beyond the cell are added, as a second vibration that a point charge displaces, to the relaxation energies, Huang–Rhys factors, light, barriers and cross-sections. Cross-sections follow Alkauskas, Yan and Van de Walle (Phys. Rev. B 90, 075202), on each method's anharmonic curves. All take HSE06's electron–phonon coupling with the bands within 26 meV of the edge, uncorrected for the cell's charge, and a point charge's Sommerfeld factor at HSE06's harmonic mean mass. That analysis is by our own code. There is no spin–orbit coupling, dispersion term, vibrational entropy or narrowing of the gap by vibrations.", "lab_check": {"result": "This kind missed most of the marks that were set before it was compared with measurements. Only its levels passed. The figures are HSE06's, mostly for Si, Ge and GaN, and no gate oxide or silicon nitride was checked.", "levels": "Passed in HSE06 and DD-r²SCAN, and missed in the other two. 55 of 57 were found, and missed by 0.13 eV on average (10% of the gap), and by up to 0.67. DD-r²SCAN's missed by 0.13, HISS's by 0.18 and r²SCAN's by 0.28. Differences within a host missed by 0.14 eV, which is 90% of their mean size, though those over 0.2 eV had the right sign in 93% of pairs. The only three in oxides (Ga₂O₃ and ZnO) were all about 0.4 eV too shallow (34 to 71% of their depth). HSE06's gaps of GaN and AlN are 8% too narrow, and the other hybrids' 5 to 16% too wide. Oxides' gaps may be further off.", "relaxation_energies": "Missed. 20 were too large by 0.17 eV on average (53% of the measured mean), as an offset and not a factor, and the other hybrids' were larger still. In GaN about 0.07 eV of that comes from how the measured ones are defined. Changes within a host were good to 28%, and those over 0.1 eV had the right sign in 96% of pairs. Ten phonon energies were 37% too low, largely as they leave out the ions beyond the cell.", "light": "Missed. All 16 energies were too low, by 0.45 eV on average (17%; DD-r²SCAN's missed by 12% and HISS's by 11%) and by up to 1.3 in ZnO, though changes over 0.2 eV within a host all had the right sign. Ten widths in GaN were within 11% on average, but their order was unreliable.", "cross_sections": "Missed badly. 30 of 44 got a value. The 16 that release under three times their relaxation energy were off by a median factor of 10, and by up to 10⁵. The other 14 were off by a median factor of about 6,000, and by up to 10¹⁰ or more, nearly all too low, as were all 7 at attractive centres.", "barriers": "Missed. The cross-sections' own had a value for only 11, which missed by 0.02 eV on average, or as much as their size. Of the 16 classical barriers on the curves, 8 were under 0.1 eV, and the rest were 0.12 to 2.3 eV. So a high barrier or a small cross-section here doesn't show that the real capture is slow."}, "known_error": "A random sample, of 69 levels of 25 defects, was repeated in HSE06 in a cell about twice as large, at one k-point. In gaps over 2 eV the levels moved by 0.3% of the gap on average, the relaxation energies by 1.5% of their mean and the barriers by 5% of theirs. In narrower gaps those were 1.3%, 7% and 27%, the last mostly in a few cases. Cross-sections typically moved under twofold, but at worst by over 10⁵ (in Ge). By the later, fuller set of those repeats, about one in nine distances between the minima, and one in seven Huang–Rhys factors, moved by 10% or more. Searching 26 crossings in all coordinates changed their barriers by about 20% of their mean, and lowered 5 by over 0.1 eV. In a small cell, VASP's HSE06 repeated 172 sums of the two relaxation energies to 0.3% of their mean in the wider gaps, and to 0.5% in the narrower. In one more it ended in another electronic state, and was 55% higher. A barrier that rests on an extended curve is rough. Searching 61 defects again, with three times the random moves, found a lower state at 7 of their 183 stable charges (4%).", "definitions": "Q is the mass-weighted distance along the straight line from the higher charge's minimum (x = 0) to the lower's (x = 1). A charge's relaxation energy is its energy at the other's structure above its own minimum. Its phonon energy is from the cell's curvature along Q about that minimum, and its Huang–Rhys factor counts the phonons in its relaxation. A barrier on the curves is the least classical energy at which the two states meet, with the carrier at its band's edge. Tunnelling or a crossing off the line can make a real activation energy far lower, and a repulsive centre's field adds to it. Marcus's is (released − λ)²/4λ, for the mean relaxation energy λ, where the two are within twofold. A capture is inverted if it releases more than the final charge's relaxation energy. Light's energies are vertical ones, between the level and that band's edge. They're given where they lie in the gap and both charges keep the carrier on the defect, and don't show that it glows. A width is at half height, for a Gaussian. It takes one vibration along the line for all those in the cell, and so is narrower than they would give wherever soft and stiff ones both take part. A cross-section is for direct capture by many phonons alone, into one final structure, and is the coefficient over √(3kT/m), with the density-of-states mass. It leaves out capture through excited or hydrogen-like states, other vibrations, Auger capture and light, so a real one can be far larger. The carrier is taken to be in its band, though many oxides trap holes by themselves. A host's atom between the sites, with an empty site beside it, has sometimes just swung aside by about 1 Å, with its bonds whole. A small v is a vacancy.", "notes_with_values_in_HSE06_unless_they_name_another_method": ["Some of these results are doubtful; see the notes after them."], "band_gap_eV": {"HSE06": 3.14, "DD-r²SCAN": 3.5, "HISS": 3.68, "r²SCAN": 2.61}, "level_above_valence_band_eV": {"HSE06": -2.1, "DD-r²SCAN": -2.08, "HISS": -1.99, "r²SCAN": -2.5}, "distance_between_the_minima_u½Å": {"HSE06": 5.02, "DD-r²SCAN": 4.97, "HISS": 5.1, "r²SCAN": 4.84}, "longest_move_of_an_atom_Å": {"HSE06": 0.81, "DD-r²SCAN": 0.8, "HISS": 0.81, "r²SCAN": 0.78}, "part_of_each_relaxation_energy_from_ions_beyond_the_cell_eV": 0.09, "states": [{"charge": 3, "net_spin_μB": 1, "structure_in_HSE06": "One C lies 0.80 Å from a 4-fold site of Si, with 2 C at 1.42 to 1.46 Å and 1 O at 1.44 Å. One O lies 0.53 Å from a 4-fold site of C, with 1 C at 1.44 Å and 2 Si at 1.86 to 1.89 Å. One C lies 0.63 Å from a 4-fold site of Si, with 3 C at 1.42 to 1.47 Å."}, {"charge": 2, "net_spin_μB": 0, "structure_in_HSE06": "One C lies 0.89 Å from a 4-fold site of Si, with 2 C at 1.27 to 1.32 Å. One O lies 0.41 Å from a 4-fold site of C, with 3 Si at 1.82 to 1.84 Å. One C lies 0.68 Å from a 4-fold site of Si, with 3 C at 1.27 to 1.55 Å.", "relaxation_energy_eV": {"HSE06": 3.42, "DD-r²SCAN": 3.65, "HISS": 3.82, "r²SCAN": 3.41}}], "electron_capture": {"reaction": "C_Si–O_i(+3) + e⁻ → C_Si–O_i(+2)", "centre": "attractive", "energy_released_eV": {"HSE06": 5.24, "DD-r²SCAN": 5.58, "HISS": 5.67, "r²SCAN": 5.11}, "emitted_light_eV": {"HSE06": 1.82, "DD-r²SCAN": 1.93, "HISS": 1.85, "r²SCAN": 1.7}}, "hole_capture": {"reaction": "C_Si–O_i(+2) + h⁺ → C_Si–O_i(+3)", "centre": "repulsive", "energy_released_eV": {"HSE06": -2.1, "DD-r²SCAN": -2.08, "HISS": -1.99, "r²SCAN": -2.5}, "absorbed_light_that_frees_the_carrier_eV": {"HSE06": 1.32, "DD-r²SCAN": 1.57, "HISS": 1.83, "r²SCAN": 0.91}}, "agreement_between_methods": {"the_level_lies": {"outside the gap": "HSE06, DD-r²SCAN, HISS and r²SCAN"}}, "atoms_in_HSE06": {"orbital_that_takes_the_carrier": "By Löwdin's projections at x = 0 and one k-point, which can make like atoms differ, it has 38% on C1 (mostly p) and 13% on C2 (mostly p), and 4% on the half of the atoms that is furthest from the defect.", "bonds_and_near_distances_that_change_most_Å_from_+3_to_+2": ["C1–O1 1.444 → 2.818", "Si3–O1 2.777 → 1.842", "C1–C2 1.420 → 1.272", "C3–C1 1.461 → 1.321", "Si4–C3 1.992 → 1.907", "C4–C2 1.464 → 1.546"], "columns": "atom | place at x = 0, in Å from the defect's middle | move to x = 1, in Å | moments at x = 0 and 1, in μB | Bader charges likewise", "nearest_atoms": ["C1 | -0.46 0.26 -0.05 | -0.70 -0.40 0.09 | 0.47 0.00 | 0.33 -0.55", "O1 | 0.81 0.70 -0.60 | 0.71 -0.10 0.10 | 0.06 0.00 | -1.46 -1.72", "C2 | -0.35 -0.96 0.65 | -0.12 -0.05 0.00 | 0.04 0.00 | 0.01 0.18", "C3 | -1.83 0.55 -0.44 | -0.33 0.01 -0.01 | 0.07 0.00 | -1.85 -1.50", "C4 | -0.34 -2.17 -0.17 | 0.01 -0.11 -0.04 | 0.02 0.00 | -1.80 -1.98", "C5 | -0.37 -0.67 2.09 | 0.03 0.05 0.06 | 0.04 0.00 | -1.83 -1.98", "Si1 | 1.13 0.48 -2.42 | 0.10 -0.02 0.13 | 0.02 0.00 | 2.92 2.93", "Si2 | 1.12 2.35 0.26 | 0.11 -0.11 -0.01 | 0.02 0.00 | 2.91 2.93", "Si3 | 3.01 -0.65 0.40 | -0.21 0.18 -0.14 | 0.00 0.00 | 2.76 2.93", "Si4 | -3.39 -0.47 0.27 | -0.20 -0.02 0.01 | 0.01 0.00 | 2.83 2.88"]}, "host_crystal": {"primitive_cell_Å": ["3.0779 0.0000 0.0000", "-1.5390 2.6655 0.0000", "0.0000 0.0000 10.0772"], "supercell_matrix": [[0, 4, 0], [2, -1, -1], [-5, -2, 0]], "nearest_image_Å": 12.3, "means_over_directions_in_r²SCAN": {"optical_permittivity": 6.64, "static_permittivity": 10.0, "mean_longitudinal_optical_phonon_meV": 121}, "masses_of_one_band_and_valley_in_HSE06": {"electron": {"density_of_states": 0.35, "harmonic_mean": 0.34}, "hole": {"density_of_states": 1.6, "harmonic_mean": 0.68}}}, "notes_on_the_results": {"notes_with_values_in_HSE06_unless_they_name_another_method": ["The search for starts, in HSE06 or r²SCAN, met a state well under its own lowest C_Si–O_i(+3), at this charge or another, in which the host had rearranged further or another defect had formed. That state wasn't taken as a start.", "The search for starts, in HSE06 or r²SCAN, met a state well under its own lowest C_Si–O_i(+2), at this charge or another, in which the host had rearranged further or another defect had formed. That state wasn't taken as a start.", "At the other charge's structure C_Si–O_i(+2) has a lower electronic state than the one whose values are given: by 0.43 eV in HSE06 (net spin 0 μB), 0.62 eV in DD-r²SCAN (net spin 0 μB), 0.71 eV in HISS (net spin 0 μB) and 0.46 eV in r²SCAN (net spin 0 μB).", "In C_Si–O_i(+2) an atom has taken another's site.", "In HSE06, DD-r²SCAN, HISS and r²SCAN the level lies outside the gap, so one of the two charges would give up its carrier to a band.", "In HSE06, DD-r²SCAN, HISS and r²SCAN the two states didn't keep one localised orbital and their own minima along the line, so there are no curves."]}, "run_times": ["HSE06 relaxation and search for lower electronic states in our DFT code, 3 runs (161 atoms): 26 to 36 s each on one H100.", "HSE06 in our DFT code: both charges' relaxations, the points of both curves, and the searches for lower electronic states (161 atoms): 309 s on one H100.", "HSE06 relaxation of the perfect supercell, and band edges in the primitive cell, in our DFT code (160 atoms): 17 s on one H200.", "HSE06 electron–phonon couplings with the band edges in our DFT code (161 atoms): 63 s on one H100.", "DD-r²SCAN in our DFT code: both charges' relaxations, the points of both curves, and the searches for lower electronic states (161 atoms): 436 s on one H100.", "DD-r²SCAN relaxation of the perfect supercell, and band edges in the primitive cell, in our DFT code (160 atoms): 22 s on one H200.", "HISS in our DFT code: both charges' relaxations, the points of both curves, and the searches for lower electronic states (161 atoms): 349 s on one H100.", "HISS relaxation of the perfect supercell, and band edges in the primitive cell, in our DFT code (160 atoms): 24 s on one H200.", "r²SCAN in our DFT code: both charges' relaxations, the points of both curves, and the searches for lower electronic states (161 atoms): 1,624 s on 32 vCPUs (AMD EPYC 9755).", "r²SCAN relaxation of the perfect supercell, and band edges in the primitive cell, in our DFT code (160 atoms): 27 s on 32 vCPUs (AMD EPYC)."]}